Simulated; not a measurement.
{"formula": "LaScO3", "space_group": "Pnma", "property": "point defect", "of": {"defect": "Mn on Sc's site"}, "method": {"name": "r²SCAN supercell at one k-point, searched from several starting structures in PBEsol, corrected for its size, and set against HSE06's band edges", "program": "VASP 6.6.1, with our DFT code for the band edges and the permittivity, and pydefect 0.10.1 for the correction", "known_error": "Twenty-nine levels of Ti to Cu, nearly all in tetrahedral semiconductors, were 0.2 eV from measured ones on average, but both in gaps of over 3.5 eV were 0.8 too high; formation energies were 0.5 eV off for Schottky and Frenkel pairs, nearly all in halides, and a like calculation of neutral oxygen vacancies was 0.8 eV off."}, "notes": ["Charges from +4 to −2 were calculated, in a supercell of 80 atoms whose images lie 11.4 Å apart. There, at one mean-value k-point, away from Γ, VASP relaxed 37 defect structures with PBEsol, and then, with r²SCAN, the best at each charge that the defect held. A relaxation stops, often at its first step in the second functional, once it is predicted to gain under 4 meV more in the first or 8 meV in the second, and that gain is counted. One that runs out of steps may have up to 50 meV left. The size correction (after Kumagai and Oba) uses a static permittivity of 29 to 31 by axis.", "Only the nearest neighbours are listed, so longer bonds may be left out.", "The remaining notes are on the crystal's structure and ground state.", "The gap in r²SCAN is typically 20 to 30% too narrow, by our tests."], "caution": "Some of these results are doubtful; see the notes after them.", "structure": {"cell": {"a": 5.796, "b": 8.097, "c": 5.678}, "sites": [["La", "4c", 0.0438, 0.25, 0.4891], ["Sc", "4a", 0, 0, 0], ["O", "4c", 0.4679, 0.25, 0.598], ["O", "8d", 0.2042, 0.5522, 0.7043]], "relaxed_in": "r²SCAN", "starting_structure": "a measured one from the Crystallography Open Database"}, "values": {"stable_charges": null, "transition_levels": null, "formation_energy_with_fermi_level_at_valence_band_top_eV": null, "formation_energy_with_fermi_level_in_mid_gap_eV": null}, "ground_state": {"method": "r²SCAN", "program": "our DFT code", "energy_above_hull_meV_per_atom": 0, "magnetic_order": "none"}, "notes_on_the_results": {"notes": ["The band edges are HSE06's, by our DFT code, 5.8 eV apart. Aligned by the mean electrostatic potential, HSE06's valence-band top lies 0.70 eV below r²SCAN's, and its conduction-band bottom 0.62 eV above r²SCAN's, whose gap is 4.53 eV with the supercell's settings. Unless it is said below, a deep level stays put while those edges move, so its depth changes by that edge's shift.", "The defect's levels aren't settled, since at a charge of +3 a run didn't finish or didn't settle.", "The study goes on without counting those runs of the defect, so none of the numbers below is settled. That leaves no calculated state at a charge of +3, though one there may be stable. It may lie far lower, so any formation energy below may be far too high, and any charge beyond those that were calculated is a guess. As the Fermi level rises through the gap, the defect's charge goes from +4 to +1, then 0, then −1. (+4/+1) isn't settled: at a charge of +3, a state that holds its electron may be missing. The charge of +1 may not be stable at all, since the state at a charge of +3 may lie lower. (+1/0) lies 2.86 eV above the valence-band top and 2.98 eV below the conduction-band bottom. (0/−1) lies 3.33 eV above the valence-band top and 2.52 eV below the conduction-band bottom.", "At a charge of +4, it has 6 O at 1.84 to 1.88 Å, where Sc had 6 O at 2.11 Å. At a charge of +1, with three unpaired electrons and 97% of the atoms' spin on one Mn, it has 6 O at 1.95 Å, where Sc had 6 O at 2.11 Å. At a charge of 0, with four unpaired electrons and 95% of the atoms' spin on one Mn, it has 6 O at 1.97 to 2.18 Å, where Sc had 6 O at 2.11 Å. At a charge of −1, with five unpaired electrons and 93% of the atoms' spin on one Mn, it has 6 O at 2.16 Å, where Sc had 6 O at 2.11 Å.", "Formation energy, not settled: 0.33 eV with the Fermi level in mid-gap (−2.93 eV at the valence-band top and −2.18 eV at the conduction-band bottom), under the conditions of growth that favour the defect most, with chemical potentials, counted from the elements at 0 K, of 0.00 eV for Mn and −4.11 eV for Sc, in equilibrium with solid LaMnO₃ from the Materials Project. Where the energy is below zero, the defect would form until it had moved the Fermi level.", "At a charge of +1 the defect can capture an electron from the conduction-band bottom, which frees 2.98 eV. Its luminescence isn't settled, since its levels aren't, so these numbers are only for information. The atoms then move, by 2.1 amu^½ Å in mass-weighted distance, and give 1.27 eV to phonons, so the emission peaks at 1.71 eV. Of that relaxation, 0.33 eV is the correction for the cell's size, mostly for the ions' polarisation beyond it. The motion and its forces are only those within the cell. By the forces that set off that motion, the phonons' mean energy is 70 meV, and so the Huang–Rhys factor is 18. That makes the band 0.70 eV wide at half its height in the cold, and 0.75 eV at 300 K. The two states' parabolas cross 0.58 eV up, which is the classical barrier to capture without light. Any error in HSE06's gap passes into these energies.", "At a charge of +3 at least one starting structure didn't settle, or rearranged the whole cell, and is left out. Where Mn has a partly filled d or f shell, its levels are less sure, since r²SCAN misplaces such a shell. Much of the conduction-band bottom lies on La, whose 4f levels r²SCAN misplaces, so the defect's levels are less sure than usual. Not every starting structure settled in the search for a distortion that traps an electron at a charge of +4, so a lower state at a charge of +3 may have been missed.", "These further numbers aren't settled. A state at a charge of +3 isn't counted, since some of the charge is in a band. If it is counted, then by r²SCAN's own states, at +4, +3, +2, +1, 0, −1 and −2, (+4/+1) lies 0.13 eV above the valence-band top, and the metastable (+4/+3) lies 0.87 eV above the valence-band top. A carrier in a wide orbital is counted from its band edge there, and moves with it from r²SCAN to HSE06. The energy of so spread a hole depends on the cell. At its one k-point, the perfect crystal's highest filled level lies 0.12 eV below the valence-band top. At a charge of +3 the search for a trapped electron found one that is bound by 5.00 eV, but its level reached the gap's other edge, where this method can't follow it. The distortion that traps the electron costs 0.27 eV, so that its light would peak at 0.57 eV."]}, "run_times": {"this_property": ["Our DFT code, r²SCAN single point (20 atoms, 36 k-points): 10 s on 4 vCPUs (AMD EPYC).", "Our DFT code, HSE06 single point with band energies (20 atoms, 24 k-points, bands at 4 k-points): 71 s on 16 vCPUs (AMD EPYC).", "Our DFT code, r²SCAN single point with band energies (20 atoms, 90 k-points, bands at 4 k-points): 12 s on 4 vCPUs (AMD EPYC).", "Our DFT code, r²SCAN DFPT Γ-point phonons, permittivity and Born charges with their ground state (20 atoms, 36 k-points, further k-points of its own for the field's response): 31 s on 16 vCPUs (AMD EPYC).", "pydefect, finite-size charge corrections, 43 runs: 2 to 3 s each on 4 vCPUs, summing to 1.7 min.", "Its runs, timed or not, include those on the perfect crystal, and any on an element, but not those behind its hull of competing phases."]}}